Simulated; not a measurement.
{"formula": "La3LuSe6", "space_group": "Pnnm", "property": "a calculation that gave no result", "of": "the gap in a hybrid that is tuned to an exact condition in this crystal", "method": {"name": "an optimally tuned hybrid, starting from the crystal as relaxed in r²SCAN+rVV10", "program": "Our DFT code; Quantum ESPRESSO 7.5 and the patched development version 8.0dev_s227 for the tuning; Wannier90 4.0.3", "in_general": "It is a PBE-based variant of Wing et al.'s hybrid (arXiv:2012.03278). Exact exchange has a share 1/ε∞ at long range. At short range it is tuned until removing an electron from a valence Wannier function costs its level's depth. Elements beyond Ni bring spin–orbit coupling. On 16 simple solids' measured cells, ours missed measured gaps by 0.13 eV on average, 0.4 at worst, allowing for omitted zero-point motion. Quantum ESPRESSO gives the energies, Wannier90 the function, pydefect the images' term and our DFT code the bands. Our own scripts find the share and the function's level and spread, and take spin–orbit coupling and off-mesh edges from a simpler hybrid."}, "notes": ["Its times may leave out other runs that it had begun."], "structure": {"cell": {"a": 14.684, "b": 17.66, "c": 4.166}, "sites": [["La", "4g", 0.2483, 0.1003, 0], ["La", "4g", 0.3191, 0.8492, 0], ["La", "4g", 0.4512, 0.2817, 0], ["Lu", "2a", 0, 0, 0], ["Lu", "2c", 0, 0.5, 0], ["Se", "4g", 0.1039, 0.2458, 0], ["Se", "4g", 0.1248, 0.89, 0], ["Se", "4g", 0.1865, 0.71, 0], ["Se", "4g", 0.187, 0.4772, 0], ["Se", "4g", 0.4091, 0.5774, 0], ["Se", "4g", 0.4767, 0.1046, 0]], "relaxed_in": "r²SCAN+rVV10", "starting_structure": "a measured one from the Crystallography Open Database"}, "notes_on_the_results": {"notes": ["The electrons did not reach self-consistency in the tuning's supercell."]}, "run_times": {"this_calculation": ["Quantum ESPRESSO and Wannier90, range-separated hybrid ΔSCF removal energy of a Wannier function, from a neutral and a charged supercell, with its SCF unconverged, 2 runs (reduced cutoffs): 9.0 to 9.9 h each on 32 vCPUs (Intel Xeon).", "Quantum ESPRESSO and Wannier90, range-separated hybrid ΔSCF removal energy of a Wannier function, from a neutral and a charged supercell (120 atoms, 1 k-point, reduced cutoffs): 3.4 h on 32 vCPUs (Intel Xeon).", "pydefect, image-charge correction: 2 s on 4 vCPUs (AMD EPYC)."]}}